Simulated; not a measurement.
{"formula": "K5NpO5", "space_group": "C2", "property": "effective masses", "method": {"name": "r²SCAN without spin–orbit coupling or phonons, as the bare bands' conductivity masses, averaged over each edge's carriers at 300 K", "program": "The DFT code and BoltzTraP2 26.3.1"}, "notes": ["A carrier's mass is the harmonic mean over directions.", "The distance to the next band is the least at one k-point, among the states within 0.1 eV of the edge.", "The moments are held in their order, which a real crystal may have lost at 300 K. Another order, even of nearly the same energy, can halve or double a heavy mass.", "Values are capped at 50 mₑ. A heavier mass is only rough, and the interpolation's noise can make it far too light.", "In reality an actinide's 5f bands are much changed by spin–orbit coupling and by correlation, which are left out, so the figures for any edge that is made of them are only a rough guide.", "The remaining notes are on the crystal's structure and ground state.", "A partly filled 5f shell has several states in r²SCAN, and a calculation can end in one that is up to 0.1 eV per atom above the lowest, with another gap and another ranking of the magnetic orders.", "The ground state's moments on neptunium are the spins alone, without the orbital moments that spin–orbit coupling brings. The real moments on neptunium, and their order, may be quite different, or they may vanish.", "r²SCAN puts the filled 5f levels of neptunium too high and the empty ones too low, so the real gap may be much wider than r²SCAN's, as it was by 1.5 to 2 eV in our tests of three dioxides.", "r²SCAN can choose the wrong magnetic order, or give one to a crystal that really has none."], "caution": "Some of these results are doubtful; see the notes after them.", "values": {"electron_mass_mₑ": 1.1, "electron_masses_by_direction_mₑ": {"along b": 0.64, "at 4° from c": 1.5, "at 4° from the normal to the bc plane": 1.9}, "electron_density_of_states_mass_mₑ": 1.2, "effective_density_of_conduction_states_at_300_K_per_cm3": 3.1e+19, "distance_to_the_next_conduction_band_of_its_spin_eV": 0.53, "hole_mass_mₑ": 9.9, "hole_masses_by_direction_mₑ": {"along b": 3.3, "at 23° from [101]": "over 50", "at 5° from [10−1]": "over 50"}, "hole_density_of_states_mass_mₑ": 14, "effective_density_of_valence_states_at_300_K_per_cm3": 1.4e+21, "distance_to_the_next_valence_band_of_its_spin_eV": 0.88}, "structure": {"cell": {"a": 11.875, "b": 5.419, "c": 7.247, "beta": 109.8}, "sites": [["K", "2a", 0, 0, 0], ["K", "4c", 0.1692, 0.5015, 0.3453], ["K", "4c", 0.1926, 0.5033, 0.8113], ["Np", "2b", 0, 0.9763, 0.5], ["O", "2b", 0, 0.5865, 0.5], ["O", "4c", 0.1287, 0.005, 0.3629], ["O", "4c", 0.1376, 0.0079, 0.7785]], "relaxed_in": "r²SCAN", "starting_structure": "a calculated one from the Alexandria database"}, "ground_state": {"method": "r²SCAN", "program": "dft", "energy_above_hull_meV_per_atom": 42, "magnetic_order": "antiferromagnetic"}, "notes_on_the_results": {"notes": ["Holes: 3.31 mₑ along b, 940 at 23° from [101] and 2500 at 5° from [10−1], with a harmonic mean of 9.88. Their density-of-states mass, with all bands and valleys, is 14.4 mₑ. At the edge's own wavevector, the next band of its spin lies 0.96 eV lower. Among the states within 0.1 eV of the edge, that vertical distance falls to about 0.88 eV.", "The gap of these bands, 0.60 eV, is well under HSE06's, 2.12, so their edges may be other states than the real ones, or have other shapes.", "The magnetic cell is twice as large as the crystal's primitive cell. That folds the bands, so the next band can be the same one, brought from another wavevector."], "on_the_method": {"known_error": "We have no test on magnets or on bands as narrow as its holes', whose masses depend strongly on the functional, and whose real carriers often hop as small polarons."}}, "run_times": {"this_property": ["r²SCAN single point with band energies, 5 runs (22 atoms, 120 k-points, spin-polarised): from 3.3 min (bands at 62 k-points) to 12 min (bands at 296 k-points) on 16 vCPUs (Intel Xeon), summing to 34 min.", "BoltzTraP2, band interpolation and Boltzmann transport (22 atoms, 4 bands, 587 irreducible k-points): 4 s on 4 vCPUs (AMD EPYC).", "Together these used 9.0 vCPU-hours."]}}